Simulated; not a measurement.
{"formula": "Cr2PdPt9", "space_group": "P4/mmm", "property": "orbital make-up of the electronic states", "method": {"name": "r²SCAN, with Löwdin's projections of the states", "program": "our DFT code", "known_error": "In our tests on 61 crystals, our DFT code and VASP agreed within 0.05 eV on a centre and 1 point on a share nine times in ten, but another choice of orbitals often changes a share by 10 to 60% of itself, and typically moves a centre by 0.1 eV, or by 0.3 for an early metal's d and 0.7 for a metal's p."}, "notes": ["Our DFT code projects the states on free atoms' orbitals, made orthogonal by Löwdin's method, and our own script averages over energy, so counts and shares are approximate.", "A shell's centre is the mean energy of the middle 80% of its filled states, over all its element's atoms, and its marks are the means around their 10% and 90% points. Its count includes its share of the bonds, so a formally empty shell has one too.", "Energies are from the Fermi level, and states are counted down to −12 eV, or −17 for Cr 3d. A shell may have gaps between its marks, so its centre is a mean and needn't be a level. Weight in a distant band can pull a mark far out, and the centre too.", "Densities of states are of both spins, and are converged to about 5%, except beside narrow peaks and in dips. Those at the Fermi level are averaged over about 0.1 eV, so beside a steep edge they take in its tail.", "The rest of the states lies in shells that aren't named, such as most elements' outer s, or in no orbital, as between the atoms. Most metals' empty p shells aren't projected on, so their neighbours' counts and shares take in part of that weight.", "These states are calculated without spin–orbit coupling, which would split Pt 5d.", "The remaining notes are on the crystal's structure and ground state.", "r²SCAN puts the magnetic metals Cr, Fe and Co too low in energy beside many of their compounds, so one that has been made can seem unstable, most of all where that element is among its competing phases.", "r²SCAN can give a metal moments that are too large, or that the real one lacks, and can choose the wrong order."], "values": {"filled_shells": {"Cr 3d": {"electrons_per_atom": 4.8, "centre_eV": -2.24, "lower_mark_eV": -5.4, "upper_mark_eV": -0.4}, "Pd 4d": {"electrons_per_atom": 9.3, "centre_eV": -2.82, "lower_mark_eV": -5.5, "upper_mark_eV": -0.7}, "Pt 5d": {"electrons_per_atom": 8.9, "centre_eV": -3.56, "lower_mark_eV": -6.0, "upper_mark_eV": -0.9}}, "states_at_the_fermi_level_per_eV_per_atom": 1.3, "mean_states_per_eV_per_atom_in_ranges_from_the_fermi_level": {"−1.5 to 0 eV": 1.14, "−0.3 to 0 eV": 1.23, "0 to 0.3 eV": 1.14, "0 to 1.5 eV": 0.54}, "shares_at_the_fermi_level_percent": {"Pt 5d": 70, "Cr 3d": 19, "Pd 4d": 6, "the rest": 5}, "states_at_the_fermi_level_per_eV_per_atom_of_its_element": {"Cr 3d": 1.46, "Pd 4d": 0.94, "Pt 5d": 1.21}}, "structure": {"cell": {"a": 3.908, "c": 11.747}, "sites": [["Cr", "2g", 0, 0, 0.3321], ["Pd", "1a", 0, 0, 0], ["Pt", "1c", 0.5, 0.5, 0], ["Pt", "2e", 0, 0.5, 0.5], ["Pt", "2h", 0.5, 0.5, 0.3354], ["Pt", "4i", 0, 0.5, 0.1713]], "relaxed_in": "r²SCAN", "starting_structure": "a calculated one from the Alexandria database"}, "ground_state": {"method": "r²SCAN", "program": "our DFT code", "energy_above_hull_meV_per_atom": 3, "magnetic_order": "antiferromagnetic"}, "notes_on_the_results": {"notes": ["Within 1.5 eV of the Fermi level the density of states, per eV and atom and averaged over about 0.1 eV, is highest (1.32) at −0.05 eV. Within 1.5 eV of the Fermi level it is lowest (0.14) at the upper end of that range."]}, "run_times": {"this_property": ["Our DFT code, r²SCAN single point with density of states (24 atoms, 7×7×7 k-mesh, 12×12×12 k-mesh for the density of states, spin-polarised): 4.0 min on 16 vCPUs (AMD EPYC)."]}}